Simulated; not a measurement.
{"formula": "PbCuAsO4", "space_group": "P-1", "property": "Bader charges", "method": {"name": "r²SCAN, with Bader's analysis of the density", "program": "our DFT code", "known_error": "In our tests on over 100 crystals, our DFT code's and VASP's mean charges of an element differed by 0.01 e in the median, and by about 0.3 e at most, in perchlorates, where our DFT code's match a calculation with all the electrons."}, "notes": ["A Bader charge is not an oxidation state: in a salt it's usually smaller, and in an alloy it also counts how the atoms share the space.", "Our own script averages the atoms' charges, and gives any maximum of the density on a bond between two like atoms of a non-metal or metalloid to those atoms.", "The values leave out spin–orbit coupling.", "The remaining notes are on the crystal's structure and ground state.", "r²SCAN binds monovalent Cu in oxides too weakly against divalent Cu and the metal, by about 0.1 eV for each Cu atom in our test against measurement. So it makes Cu₂O unstable against CuO and Cu, though the real one is stable.", "r²SCAN puts Cu's and Ag's filled d levels too high, so such a compound's gap is typically 0.8 to 1.5 eV too narrow, and can close.", "With spin–orbit coupling a gap in r²SCAN is usually too narrow, so it needn't be nearer the real one than the gap without."], "values": {"mean_charges_e": {"Pb": 1.47, "Cu": 0.63, "As": 2.8, "O": -1.22}, "mean_basin_volumes_Å3": {"Pb": 23.5, "Cu": 17.4, "As": 7.5, "O": 14.7}}, "structure": {"cell": {"a": 4.865, "b": 5.847, "c": 7.996, "alpha": 78.23, "beta": 74.97, "gamma": 84.06}, "sites": [["Pb", "2i", 0.0645, 0.2917, 0.3203], ["Cu", "2i", 0.377, 0.809, 0.9945], ["As", "2i", 0.4231, 0.2007, 0.6853], ["O", "2i", 0.2249, 0.3727, 0.5604], ["O", "2i", 0.2354, 0.9664, 0.8088], ["O", "2i", 0.2702, 0.9059, 0.4368], ["O", "2i", 0.4907, 0.3672, 0.8213]], "relaxed_in": "r²SCAN", "starting_structure": "a calculated one from the Materials Project"}, "ground_state": {"method": "r²SCAN", "program": "our DFT code", "energy_above_hull_meV_per_atom": 5, "magnetic_order": "none"}, "run_times": {"this_property": ["Our DFT code, r²SCAN single point with Bader charges (14 atoms, 192 k-points): 11 s on 16 vCPUs (AMD EPYC)."]}}